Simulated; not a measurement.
{"formula": "Ba3Y2O6", "space_group": "Pbam", "property": "band gap under pressure", "method": {"name": "r²SCAN, from cells of slightly less and more volume with the shape and atoms relaxed, at 0 K", "program": "dft", "known_error": "In our tests of r²SCAN on nine mostly stiff crystals without moments, the gap's dE/d ln V was on average 1.0 eV from the measured one and its dE/dP 7 meV per GPa, though a soft crystal's error per GPa can be many times that."}, "notes": ["The remaining notes are on the crystal's structure and ground state.", "The gap in r²SCAN is typically 20 to 30% too narrow, by our tests."], "structure": {"cell": {"a": 12.378, "b": 17.961, "c": 3.543}, "sites": [["Ba", "4g", 0.1087, 0.1537, 0], ["Ba", "4g", 0.1322, 0.5528, 0], ["Ba", "4g", 0.146, 0.7667, 0], ["Y", "4h", 0.1184, 0.361, 0.5], ["Y", "4h", 0.1276, 0.9588, 0.5], ["O", "2a", 0, 0, 0], ["O", "2d", 0, 0.5, 0.5], ["O", "4g", 0.0163, 0.3393, 0], ["O", "4g", 0.2486, 0.4161, 0], ["O", "4h", 0.0528, 0.8483, 0.5], ["O", "4h", 0.1994, 0.2575, 0.5], ["O", "4h", 0.21, 0.0665, 0.5]], "relaxed_in": "r²SCAN", "starting_structure": "a calculated one from the Alexandria database"}, "values": {"gap_slope_with_pressure_meV_per_GPa": -17.5, "gap_slope_with_log_volume_eV": 1.41, "least_direct_gap_slope_with_log_volume_eV": 1.08, "hydrostatic_bulk_modulus_GPa": 80.4}, "ground_state": {"method": "r²SCAN", "program": "dft", "energy_above_hull_meV_per_atom": 94, "band_gap_eV": 3.04, "magnetic_order": "none"}, "notes_on_the_results": {"notes": ["With 2% less and more volume (steps of 0.02 in ln V), and the shape and atoms relaxed, the pressure changes by +1.69 and −1.53 GPa, which is a bulk modulus of 80.4 GPa. Each 1% of volume changes a by 0.21%, b by 0.51% and c by 0.28%.", "The r²SCAN gap changes by −26 meV when squeezed and by +30 meV when stretched, so dE/d ln V is 1.41 eV and dE/dP is −17.5 meV per GPa.", "The least direct gap changes by −21 meV when squeezed and by +22 meV when stretched, so its dE/d ln V is 1.08 eV and its dE/dP is −13.4 meV per GPa.", "The remaining notes are on the crystal's structure and ground state.", "Another structure of this formula, one from the Materials Project in space group I4/mmm, lies 45 meV per atom below the crystal."]}, "run_times": {"this_property": ["r²SCAN relaxation in a fixed cell, 6 runs (44 atoms, 72 k-points): from 30 s to 1.9 min (both of those: 5 steps) on 16 vCPUs, summing to 6.2 min.", "r²SCAN single point with band energies, 3 runs (44 atoms, 16 k-points): from 13 s to 39 s (both of those: bands at 28 k-points) on 16 vCPUs, summing to 84 s.", "Together these used 2.0 vCPU-hours."]}}